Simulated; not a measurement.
{"formula": "Au4GaAl", "space_group": "P4/mmm", "property": "optical response and colour of a metal", "method": {"name": "r²SCAN", "program": "dft", "known_error": "In our tests on 21 metals, its reflectance near 633 nm missed the measured one by 4 percentage points in the median, but by 19 to 28 in copper, TiN and AuAl₂, and in an earlier test by 38 in VN."}, "notes": ["The spectrum is that of independent particles, without local fields or spin–orbit coupling. The free electrons' damping isn't calculated, but taken as 0.1 eV. The transitions between bands are smeared by 0.1 eV, and their lifetimes, which would smooth peaks and dips, are left out.", "A reflectance is a flat surface's at normal incidence, and the colour is that of its mirror reflection in daylight. They and ε are means over polarisations. The film is free-standing and has that mean ε, and the sunlight is AM1.5G. The sphere is far smaller than the wavelength, and a value for a range is a mean over photon energy.", "r²SCAN puts the filled d bands of Au too high, so any transitions from them begin too low, in a true metal by some tenths of an eV.", "The lowest plasmon is taken as the first energy at which ε₁ rises through zero with an ε₂ under 2, or under 5 if that zero is sharp."], "values": {"unscreened_plasma_energy_of_free_electrons_eV": 7.19, "least_unscreened_plasma_energy_over_polarisations_eV": 6.1, "polarisation_of_plasmon_and_onset": "across c", "lowest_plasmon_eV": null, "interband_onset_eV": null, "reflectance_percent": {"450 nm": 60, "550 nm": 68, "633 nm": 69, "650 nm": 69}, "permittivity_at_633_nm": {"ε1": -11, "ε2": 17}, "interband_ε2": {"0.5 eV": 80, "0.75 eV": 43, "1 eV": 41, "1.25 eV": 33, "1.5 eV": 20, "2 eV": 17, "3 eV": 12, "5 eV": 4.6}, "plasmonic_quality_−ε1/ε2_at_633_nm": 0.62, "colour_CIELAB": {"L*": 86, "a*": -1, "b*": 5, "C*": 5}, "sunlight_absorbed_by_an_opaque_piece_percent": 26, "daylight_through_a_10_nm_film_percent": 24, "width_of_hyperbolic_range_eV": 0.0, "absorption_of_a_small_sphere_in_water_um2_per_um3": {"400 to 700 nm": 15, "700 to 1350 nm": 3.3}, "mean_interband_ε2_from_800_to_2500_nm": 40}, "structure": {"cell": {"a": 3.401, "c": 8.696}, "sites": [["Au", "2g", 0, 0, 0.3437], ["Au", "2h", 0.5, 0.5, 0.1618], ["Ga", "1a", 0, 0, 0], ["Al", "1d", 0.5, 0.5, 0.5]], "relaxed_in": "r²SCAN", "starting_structure": "a calculated one from the Alexandria database"}, "ground_state": {"method": "r²SCAN", "program": "dft", "energy_above_hull_meV_per_atom": 59, "magnetic_order": "none"}, "notes_on_the_results": {"notes": ["The free electrons' plasma energy is 7.19 eV (7.7 across c and 6.1 along c). The plasmon is given for light polarised across c, where the crystal conducts best. That polarisation's ε₁ first rises through zero at 6.22 eV, but with an ε₂ of 4.2 that is too damped to count as a plasmon. With such a loss a zero counts only if its width is under a fifth of its energy, and this one's width is more than that energy. That polarisation has no plasmon up to 21 eV.", "For light polarised across c, the ε₂ of the transitions between bands is already over 1 at 0.3 eV, the lowest energy that is looked at, so no onset is given.", "At 633 nm, by axis, ε is −18 + 14i across c and 3.0 + 24i along c. Depending on the polarisation, it reflects 76% across c and 54% along c, a contrast of 22 points.", "The absorption of a small sphere of it in water has no strong, clear peak between 0.5 and 5 eV, but rises to 109 μm² per μm³ by 5 eV. The sphere's plasmon needs ε₁ near −3.5 and a small ε₂.", "From 1.80 eV to 2.05 eV, ε₁ is negative for one polarisation and positive for another, and that is the widest of several such stretches. But to count as hyperbolic it has to be larger in size than ε₂ in both, and no such range is 0.05 eV wide. Within that stretch it comes nearest at 1.92 eV, where ε is −19 + 15i across c and 3.4 + 22i along c."]}, "run_times": {"this_property": ["r²SCAN single point with independent-particle optics (6 atoms, 588 k-points, 147-point k-mesh for the optics, 79 bands, k·p interpolation between the k-points): 40 s on 4 vCPUs (AMD EPYC)."]}}